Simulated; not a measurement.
{"formula": "Ca5Zn3", "space_group": "P4/mmm", "property": "electric field gradients and quadrupole couplings", "method": {"name": "r²SCAN", "program": "dft", "known_error": "In our tests on 74 crystals, 83 quadrupole couplings of various elements lay typically 10% from the measured ones, and within 25% four times in five, though small ones can be far off."}, "notes": ["The gradients are for atoms at rest. Vzz is the tensor's principal value of largest size. A coupling is the size of eQVzz/h, for the isotope's tabulated quadrupole moment Q (Stone, IAEA, INDC(NDS)-0833, 2021). A site's number counts its element's sites in the structure's order."], "caution": "Some of these results are doubtful; see the notes after them.", "values": {"sites": {"Ca1": {"Vzz_1e21_V_per_m2": 0.41, "asymmetry": 0.0, "isotope": "43Ca", "quadrupole_coupling_size_MHz": 0.405, "highest_NQR_line_MHz": 0.087}, "Ca2": {"Vzz_1e21_V_per_m2": 0.19, "asymmetry": 0.0, "isotope": "43Ca", "quadrupole_coupling_size_MHz": 0.183, "highest_NQR_line_MHz": 0.039}, "Ca3": {"Vzz_1e21_V_per_m2": 0.13, "asymmetry": 0.0, "isotope": "43Ca", "quadrupole_coupling_size_MHz": 0.124, "highest_NQR_line_MHz": 0.027}, "Zn1": {"Vzz_1e21_V_per_m2": -0.34, "asymmetry": 0.0, "Vzz_axis": "along c", "isotope": "67Zn", "quadrupole_coupling_size_MHz": 1.01, "highest_NQR_line_MHz": 0.302}, "Zn2": {"Vzz_1e21_V_per_m2": -0.01}}}, "structure": {"cell": {"a": 3.693, "c": 16.878}, "sites": [["Ca", "1a", 0, 0, 0], ["Ca", "2g", 0, 0, 0.2126], ["Ca", "2h", 0.5, 0.5, 0.3948], ["Zn", "1b", 0, 0, 0.5], ["Zn", "2h", 0.5, 0.5, 0.1085]], "relaxed_in": "r²SCAN", "starting_structure": "a calculated one from the Alexandria database"}, "ground_state": {"method": "r²SCAN", "program": "dft", "energy_above_hull_meV_per_atom": 2, "magnetic_order": "none"}, "notes_on_the_results": {"notes": ["At Zn2, a coarser mesh of k-points changes the gradient by 438%.", "At Ca1, Ca2 and Ca3, a coarser mesh of k-points may change the gradient by up to a quarter, or by 0.04 × 10²¹ V/m² where it is small.", "At Zn2 the asymmetry comes out as 0.00, with Vzz along c, and 67Zn's coupling and highest NQR line as 0.025 and 0.008 MHz. Only Vzz is given as a value, and it shows only that the gradient is near zero, since in a metal so small a one may be mostly the k-mesh's noise."]}, "run_times": {"this_property": ["r²SCAN single point with electric field gradients (8 atoms, 1,734 k-points): 13 s on 16 vCPUs (AMD EPYC).", "r²SCAN single point with electric field gradients (8 atoms, 864 k-points): 18 s on 4 vCPUs (AMD EPYC).", "Together these used 4.7 vCPU-minutes."]}}